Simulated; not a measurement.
{"formula": "Sc3AsO7", "space_group": "C222_1", "property": "dielectric response", "method": {"name": "r²SCAN perturbation theory, at 0 K", "program": "dft", "known_error": "In our tests against measurements, in r²SCAN, electronic permittivities under 5, in transition metals' compounds, were typically 10% off (4 crystals), and static ones from 20 to 40 were 16% off (20, mostly measured at room temperature)."}, "notes": ["The indices and the reflectance, at normal incidence, hold well below the gap and above the vibrations, and the polarisability is by Clausius and Mossotti's relation. A single permittivity is a mean over directions, and the single index and the reflectance follow from the mean electronic permittivity. The principal indices are listed lowest first, and the birefringence is their spread.", "Tensors have x along a and y in the plane of a and b, and a Born tensor is that of the atom at its site's listed position, with a row for each direction of the field. An element's sites are numbered in the structure's order.", "The listed frequencies are harmonic, at Γ and transverse, with each degenerate set given once. Stability away from Γ wasn't calculated.", "The static permittivity is for a cell that keeps its shape, so it leaves out any part from a piezoelectric strain.", "The remaining notes are on the crystal's structure and ground state.", "The gap in r²SCAN is typically 20 to 30% too narrow, by our tests."], "structure": {"cell": {"a": 6.989, "b": 9.729, "c": 6.885}, "sites": [["Sc", "4a", 0.0318, 0, 0], ["Sc", "8c", 0.2326, 0.268, 0.7546], ["As", "4a", 0.5018, 0, 0], ["O", "4b", 0, 0.1285, 0.25], ["O", "4b", 0, 0.5646, 0.25], ["O", "4b", 0, 0.8576, 0.25], ["O", "8c", 0.1806, 0.3718, 0.0362], ["O", "8c", 0.1964, 0.3775, 0.4708]], "relaxed_in": "r²SCAN", "starting_structure": "a calculated one from the Alexandria database"}, "values": {"static_permittivity": 21.2, "electronic_permittivity": 4.46, "ionic_permittivity": 16.8, "refractive_index": 2.11, "principal_refractive_indices": [2.107, 2.11, 2.117], "birefringence": 0.01, "reflectance_below_the_gap": 0.128, "electronic_polarisability_Å3_per_formula_unit": 15.0, "static_permittivity_tensor": [[20.7, 0, 0], [0, 20.2, 0], [0, 0, 22.7]], "electronic_permittivity_tensor": [[4.44, 0, 0], [0, 4.48, 0], [0, 0, 4.45]], "born_charges_e": [{"site": "Sc1", "mean": 3.88, "tensor": [[3.46, 0, 0], [0, 3.82, -0.15], [0, 0.04, 4.34]]}, {"site": "Sc2", "mean": 3.87, "tensor": [[3.85, 0.27, -0.21], [0.35, 3.99, -0.02], [-0.08, 0.03, 3.77]]}, {"site": "As", "mean": 4.96, "tensor": [[5.15, 0, 0], [0, 4.93, 0.4], [0, 0.71, 4.81]]}, {"site": "O1", "mean": -2.64, "tensor": [[-2.84, 0, 0.15], [0, -2.44, 0], [0.19, 0, -2.64]]}, {"site": "O2", "mean": -2.26, "tensor": [[-1.72, 0, -0.06], [0, -2.09, 0], [-0.01, 0, -2.98]]}, {"site": "O3", "mean": -2.63, "tensor": [[-2.83, 0, 0.16], [0, -2.74, 0], [0.17, 0, -2.33]]}, {"site": "O4", "mean": -2.26, "tensor": [[-2.13, 0.59, -0.18], [0.52, -2.37, 0.14], [-0.19, 0.23, -2.26]]}, {"site": "O5", "mean": -2.27, "tensor": [[-2.33, 0.29, 0.13], [0.26, -2.36, -0.13], [0.18, -0.25, -2.1]]}], "infrared_active_frequencies_cm-1": [111, 138, 141, 158, 188, 200, 216, 221, 233, 236, 248, 257, 279, 287, 290, 300, 300, 310, 327, 328, 334, 335, 362, 390, 395, 396, 415, 417, 424, 428, 435, 442, 444, 503, 508, 518, 540, 541, 544, 574, 581, 609, 645, 668, 711, 726, 731, 815, 872], "permittivity_that_each_adds": [1.59, 1.66, 1.36, 0.3, 0.0, 0.0, 0.0, 0.04, 0.24, 0.03, 0.03, 0.0, 1.8, 0.9, 1.66, 0.9, 0.03, 0.01, 0.02, 0.16, 1.12, 0.07, 0.94, 0.47, 0.69, 0.12, 0.13, 0.03, 0.86, 0.34, 0.29, 0.13, 0.01, 0.3, 0.01, 0.01, 0.03, 0.0, 0.05, 0.04, 0.1, 0.09, 0.0, 0.0, 0.1, 0.06, 0.01, 0.02, 0.0], "other_optical_frequencies_cm-1": [149, 178, 236, 242, 319, 341, 388, 398, 432, 467, 542, 594, 688, 784], "highest_polar_longitudinal_frequency_cm-1": 873}, "ground_state": {"method": "r²SCAN", "program": "dft", "energy_above_hull_meV_per_atom": 18, "magnetic_order": "none"}, "notes_on_the_results": {"notes": ["Of the 16.8 that the ions add to the mean permittivity, 1.80 comes from the vibration at 279 cm⁻¹ (kinetic energy 59% Sc and 36% O), 1.66 from that at 290 cm⁻¹ (72% O and 22% Sc) and 1.66 from that at 138 cm⁻¹ (86% Sc). The lowest vibration that adds 0.1 or more is at 111 cm⁻¹ (79% Sc and 17% O), and adds 1.59. The polar vibrations' mean frequency, weighted by what each adds and taken over inverse squares, is 203 cm⁻¹.", "The lowest optical vibration's kinetic energy is 79% Sc and 17% O, and the highest one's 98% O."]}, "run_times": {"this_property": ["r²SCAN DFPT Γ-point phonons, permittivity and Born charges with their ground state (22 atoms, 48 k-points, further k-points of its own for the field's response): 60 s on 16 vCPUs (AMD EPYC)."]}}